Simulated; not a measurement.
{"formula": "NbCoNiGa", "space_group": "F-43m", "property": "orbital make-up of the electronic states", "method": {"name": "r²SCAN, with Löwdin's projections of the states", "program": "our DFT code", "known_error": "In our tests on 61 crystals, our DFT code and VASP agreed within 0.05 eV on a centre and 1 point on a share nine times in ten, but another choice of orbitals often changes a share by 10 to 60% of itself, and typically moves a centre by 0.1 eV, or by 0.3 for an early metal's d and 0.7 for a metal's p."}, "notes": ["Our DFT code projects the states on free atoms' orbitals, made orthogonal by Löwdin's method, and our own script averages over energy, so counts and shares are approximate.", "A shell's centre is the mean energy of the middle 80% of its filled states, over all its element's atoms, and its marks are the means around their 10% and 90% points. Its count includes its share of the bonds, so a formally empty shell has one too.", "Energies are from the Fermi level, and states are counted down to −12 eV, or −17 for Nb 4d, Ga 4s and Ga 4p. A shell may have gaps between its marks, so its centre is a mean and needn't be a level. Weight in a distant band can pull a mark far out, and the centre too.", "Densities of states are of both spins, and are converged to about 5%, except beside narrow peaks and in dips. Those at the Fermi level are averaged over about 0.1 eV, so beside a steep edge they take in its tail.", "The rest of the states lies in shells that aren't named, such as most elements' outer s, or in no orbital, as between the atoms. Most metals' empty p shells aren't projected on, so their neighbours' counts and shares take in part of that weight.", "The remaining notes are on the crystal's structure and ground state.", "r²SCAN puts the magnetic metals Cr, Fe and Co too low in energy beside many of their compounds, so one that has been made can seem unstable, most of all where that element is among its competing phases.", "r²SCAN can give a metal moments that are too large, or that the real one lacks, and can choose the wrong order."], "caution": "The crystal's structure or ground state is in some doubt; see the notes after the results.", "structure": {"cell": {"a": 5.949}, "sites": [["Nb", "4a", 0, 0, 0], ["Co", "4c", 0.25, 0.25, 0.25], ["Ni", "4d", 0.75, 0.75, 0.75], ["Ga", "4b", 0.5, 0.5, 0.5]], "relaxed_in": "r²SCAN", "starting_structure": "a calculated one from the Open Quantum Materials Database"}, "values": {"filled_shells": {"Nb 4d": {"electrons_per_atom": 4.4, "centre_eV": -3.33, "lower_mark_eV": -6.1, "upper_mark_eV": -0.9}, "Co 3d": {"electrons_per_atom": 7.8, "centre_eV": -2.74, "lower_mark_eV": -4.4, "upper_mark_eV": -1.2}, "Ni 3d": {"electrons_per_atom": 8.8, "centre_eV": -2.56, "lower_mark_eV": -4.0, "upper_mark_eV": -1.1}, "Ga 4s": {"electrons_per_atom": 1.1, "centre_eV": -8.13, "lower_mark_eV": -9.5, "upper_mark_eV": -4.1}, "Ga 4p": {"electrons_per_atom": 2.7, "centre_eV": -4.0, "lower_mark_eV": -6.2, "upper_mark_eV": -1.3}}, "states_at_the_fermi_level_per_eV_per_atom": 0.52, "mean_states_per_eV_per_atom_in_ranges_from_the_fermi_level": {"−1.5 to 0 eV": 0.54, "−0.3 to 0 eV": 0.5, "0 to 0.3 eV": 0.65, "0 to 1.5 eV": 0.83}, "shares_at_the_fermi_level_percent": {"Ni 3d": 36, "Nb 4d": 33, "Co 3d": 23, "Ga 4p": 5, "the rest": 4}, "states_at_the_fermi_level_per_eV_per_atom_of_its_element": {"Nb 4d": 0.67, "Co 3d": 0.47, "Ni 3d": 0.74, "Ga 4s": 0.008, "Ga 4p": 0.1}}, "ground_state": {"method": "r²SCAN", "program": "our DFT code", "energy_above_hull_meV_per_atom": 63, "magnetic_order": "antiferromagnetic"}, "notes_on_the_results": {"notes": ["Within 1.5 eV of the Fermi level the density of states, per eV and atom and averaged over about 0.1 eV, is highest (1.41) at +1.25 eV. Within 1.5 eV of the Fermi level it is lowest (0.18) at −1.30 eV.", "The remaining notes are on the crystal's structure and ground state.", "In its magnetic order, a distortion strains the crystal by up to 0.5% and shifts atoms by up to 0.03 Å, which is averaged out in the structure that is given."]}, "run_times": {"this_property": ["Our DFT code, r²SCAN single point with density of states (8 atoms, 10×10×10 k-mesh, 18×18×18 k-mesh for the density of states, spin-polarised): 2.8 min on 16 vCPUs (Intel Xeon)."]}}